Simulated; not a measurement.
{"formula": "Ba2Mn2F11", "space_group": "P3_2", "property": "refractive index and optical absorption", "method": {"name": "r²SCAN+U by independent particles, moved to HSE06's gap, without excitons, local fields, phonons or spin–orbit coupling", "program": "dft", "known_error": "We have no test on magnets, and in our tests on 54 other crystals with direct gaps over 1.2 eV, it missed the refractive index measured below the gap by 3% on average."}, "notes": ["In a magnet one shift for all transitions is crude, and those within an ion's own shell, which colour many such crystals, are missing.", "The onsets share the error of HSE06's gap. In our tests on 44 magnetic insulators of 3d metals, HSE06 missed the measured gap, mostly an edge of absorption, by 0.7 eV on average, and was usually too wide.", "The remaining notes are on the crystal's structure and ground state.", "In our tests on five chlorides and bromides, the gap in r²SCAN with a U was up to 1.5 eV too narrow. We have tested no fluoride, whose gap may be several eV too narrow.", "r²SCAN+U can choose the wrong magnetic order, or give one to a crystal that really has none."], "caution": "The crystal's structure or ground state is in some doubt; see the notes after the results.", "structure": {"cell": {"a": 7.483, "c": 13.639}, "sites": [["Ba", "3a", 0.033, 0.1824, 0], ["Ba", "3a", 0.0818, 0.4765, 0.5084], ["Mn", "3a", 0.133, 0.7345, 0.092], ["Mn", "3a", 0.4445, 0.1606, 0.5871], ["F", "3a", 0.053, 0.25, 0.6619], ["F", "3a", -0.0123, 0.757, 0.505], ["F", "3a", 0.0238, 0.2505, 0.328], ["F", "3a", 0.2194, 0.1723, 0.8274], ["F", "3a", 0.1518, 0.4783, 0.8596], ["F", "3a", 0.3074, 0.6683, 0.0285], ["F", "3a", 0.4748, 0.368, 0.6718], ["F", "3a", 0.2853, 0.2142, 0.5056], ["F", "3a", 0.5476, 0.5894, 0.834], ["F", "3a", 0.5999, 0.0959, 0.6646], ["F", "3a", 0.6573, 0.3283, 0.1912]], "relaxed_in": "r²SCAN+U (U = 1.7 eV on Mn)", "starting_structure": "a calculated one from the Materials Project"}, "values": {"refractive_index_at_long_wavelengths": 1.63, "electronic_permittivity": 2.64, "refractive_index_at_589_nm": 1.67, "refractive_index_at_589_nm_by_polarisation": {"across c": 1.66, "along c": 1.69}, "birefringence_at_long_wavelengths": 0.013, "birefringence_at_589_nm": 0.021, "abbe_number": 11, "onset_of_direct_absorption_at_1_per_μm_eV": 2.84, "onset_above_band_gap_eV": 0.0, "onset_of_direct_absorption_at_10_per_μm_eV": 2.96, "direct_absorption_at_589_nm_per_μm": 0, "efficiency_of_an_ideal_solar_cell_0.5_μm_thick_by_direct_absorption_percent": 5.7}, "ground_state": {"method": "r²SCAN+U", "program": "dft", "energy_above_hull_meV_per_atom": 67, "magnetic_order": "ferromagnetic", "kind_of_order_is_decided_in_this_method": false}, "notes_on_the_results": {"notes": ["Every transition is moved up by 1.41 eV, which makes the least direct gap 2.84 eV, as in HSE06. That is also its band gap.", "The transition across r²SCAN+U's least direct gap, at Γ, is weak: its Kane energy 2|p|²/m is 0.09 eV, as a mean over polarisations (0.00 across c and 0.26 along c). No transition at that point up to 3.0 eV higher has a mean Kane energy of 1 eV.", "The polarisations' onsets lie close together: their spread, from where one reaches 1 per μm to where all do, is 0.06 eV.", "Up to 10 eV, the mean ε₂, smoothed by 0.1 eV, has 7 peaks, of which the lowest in energy and the most prominent are 0.82 at 3.0 eV, 0.40 at 4.3 eV, 2.1 at 7.1 eV and 2.2 at 7.7 eV.", "The mean indices, the absorption, its onsets and the efficiency are from n and k averaged over the three principal polarisations, whose permittivities are the eigenvalues of the complex tensor. The electronic permittivity is the mean of those eigenvalues in the static limit, and so needn't be the mean index squared.", "Sunlight (AM1.5G) offers 2.8 mA/cm² above the band gap of 2.84 eV, of which a film 500 nm thick on a mirror, with no reflection at its front, absorbs 2.5. With only the radiative loss of a perfect absorber with that gap, a film's efficiency would be 5.7%.", "The remaining notes are on the crystal's structure and ground state.", "The crystal's relaxation moved far from the starting structure.", "The magnetic order is undecided, since the lowest states are too close to rank with confidence."]}, "run_times": {"this_property": ["HSE06 single point with band energies (45 atoms, 12 k-points, bands at 5 k-points, spin-polarised): 2.5 min on 32 vCPUs (AMD EPYC).", "r²SCAN+U single point with independent-particle optics (45 atoms, 72 k-points, 400 bands, k·p interpolation between the k-points, spin-polarised): 3.9 min on 16 vCPUs (AMD EPYC).", "r²SCAN+U single point with independent-particle optics (45 atoms, 72 k-points, 1 k-point for the optics, 118 empty bands, spin-polarised): 2.8 min on 16 vCPUs (AMD EPYC).", "Together these used 3.1 vCPU-hours."]}}